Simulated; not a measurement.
{"formula": "Ba4Sr15Mg", "space_group": "P4/mmm", "property": "Bader charges", "method": {"name": "r²SCAN, with Bader's analysis of the density", "program": "our DFT code", "known_error": "In our tests on over 100 crystals, our DFT code's and VASP's mean charges of an element differed by 0.01 e in the median, and by about 0.3 e at most, in perchlorates, where our DFT code's match a calculation with all the electrons."}, "notes": ["Sites are numbered by element in the order of the structure's list, and are given only where an element's atoms differ by 0.05 e or more.", "A Bader charge is not an oxidation state: in a salt it's usually smaller, and in an alloy it also counts how the atoms share the space.", "Our own script averages the atoms' charges, and gives any maximum of the density on a bond between two like atoms of a non-metal or metalloid to those atoms."], "caution": "Some of these results are doubtful; see the notes after them.", "structure": {"cell": {"a": 5.907, "c": 32.333}, "sites": [["Ba", "2g", 0, 0, 0.1859], ["Ba", "2g", 0, 0, 0.3948], ["Sr", "1c", 0.5, 0.5, 0], ["Sr", "2e", 0, 0.5, 0.5], ["Sr", "2h", 0.5, 0.5, 0.1843], ["Sr", "2h", 0.5, 0.5, 0.3949], ["Sr", "4i", 0, 0.5, 0.0817], ["Sr", "4i", 0, 0.5, 0.2899], ["Mg", "1a", 0, 0, 0]], "relaxed_in": "r²SCAN", "starting_structure": "a calculated one from the Alexandria database"}, "values": {"mean_charges_e": null}, "ground_state": {"method": "r²SCAN", "program": "our DFT code", "energy_above_hull_meV_per_atom": 26, "magnetic_order": "antiferromagnetic"}, "notes_on_the_results": {"notes": ["A run for this analysis departs from the ground state's: a moment differs by 0.36 μB. So one of the two isn't converged, or they are in different states. For that reason its figures, which follow, don't count as the crystal's values.", "Bader charges, in e, as each element's mean: Ba +0.39, Sr +0.04 and Mg −2.21.", "Where an element's atoms differ, their charges by site are: Ba1 +0.36, Ba2 +0.42, Sr1 +0.02, Sr2 −0.13, Sr3 −0.02, Sr4 −0.16, Sr5 +0.43 and Sr6 −0.12.", "The atoms' regions have mean volumes, in Å³, of: Ba 53.3, Sr 55.8 and Mg 78.0.", "The remaining notes are on the crystal's structure and ground state.", "DFT often gives a metal weak moments that the real one lacks, so this one's may not be real."]}, "run_times": {"this_property": ["Our DFT code, r²SCAN single point with Bader charges (40 atoms, 81 k-points, spin-polarised): 11 min on 16 vCPUs (AMD EPYC).", "Our DFT code, r²SCAN single point with Bader charges (40 atoms, 81 k-points, spin-polarised): 35 min on 32 vCPUs (Intel Xeon).", "Together these used 21 vCPU-hours."]}}